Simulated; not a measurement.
{"series": "A metal's adatom takes a ligand from the terrace and desorbs (the metal and its face: Ru on Ru(0001); the element that it takes: F; the atoms of that element that it already has: 0; its other ligands, which are O atoms: 3)", "what_changes": "the atoms of that element on the cell's terrace", "about": "These values are gathered from the members' own records, and the series may have further members that aren't given here. A pair of members is compared in the methods that have both. The methods disagree on it if two put it in opposite orders, each by more than any stated margin, and it's otherwise too close to tell if one is within that margin. Signs are counted likewise. A percentage is null where the mean size is within the margin. Agreement between methods doesn't show that they're right.", "quantities": [{"quantity": "the reaction energy of the ligand's uptake, to the lowest adsorbed product found, in eV", "methods_and_checks": ["Plane-wave PAW DFT on slabs in the DFT code, with no zero-point terms. A learned potential proposed the structures, r²SCAN+rVV10 converged them, and any other method is a single point on those. This sort of step hasn't been checked against measurements. In a related check of 14 measured bonds of H, O, Cl and I atoms to metals, r²SCAN+rVV10 overbound by a mean 12% (28% in the four with a halogen), where RPBE erred by 5%. RPBE has no dispersion term, so can put a state that dispersion binds, as it does a large adsorbed molecule, far too high. The methods' agreement is therefore also counted without it."], "members": [{"member": "1", "note": "Its own record lists a doubt. One of its adsorbed product's ligands still sits in a hollow of the terrace.", "r²SCAN+rVV10": 0.33, "rev-vdW-DF2": 0.29, "RPBE": 0.46}, {"member": "4", "note": "Its own record lists a doubt. One of its adsorbed product's ligands still sits in a hollow of the terrace.", "r²SCAN+rVV10": 0.41, "rev-vdW-DF2": 0.32, "RPBE": 0.49}, {"member": "9", "note": "Its own record lists a doubt.", "r²SCAN+rVV10": 0.19, "rev-vdW-DF2": 0.15, "RPBE": -0.12}], "agreement": {"margin": 0.03, "all methods but RPBE": {"on_each_member's_sign": {"agree": 3, "disagree": 0}, "on_each_pair's_order": {"agree": 2, "disagree": 0, "too_close_to_tell": 1}}, "all methods": {"on_each_member's_sign": {"agree": 2, "disagree": 1}, "on_each_pair's_order": {"agree": 2, "disagree": 0, "too_close_to_tell": 1}}, "rev-vdW-DF2 against r²SCAN+rVV10": {"on_each_member's_sign": {"agree": 3, "disagree": 0}, "on_each_pair's_order": {"agree": 2, "disagree": 0, "too_close_to_tell": 1}, "mean_difference": -0.0567, "mean_absolute_difference_as_percent_of_the_mean_size": 18.3, "mean_absolute_difference_in_changes_between_members_as_percent_of_their_mean_size": 22.7}, "RPBE against r²SCAN+rVV10": {"on_each_member's_sign": {"agree": 2, "disagree": 1}, "on_each_pair's_order": {"agree": 2, "disagree": 0, "too_close_to_tell": 1}, "mean_difference": -0.0333, "mean_absolute_difference_as_percent_of_the_mean_size": 55.9, "mean_absolute_difference_in_changes_between_members_as_percent_of_their_mean_size": 200.0}}}, {"quantity": "the desorption energy of the lowest adsorbed product found, in eV", "methods_and_checks": ["Plane-wave PAW DFT on slabs in the DFT code, with no zero-point terms. A learned potential proposed the structures, r²SCAN+rVV10 converged them, and any other method is a single point on those. This sort of step hasn't been checked against measurements. In a related check of 14 measured bonds of H, O, Cl and I atoms to metals, r²SCAN+rVV10 overbound by a mean 12% (28% in the four with a halogen), where RPBE erred by 5%. RPBE has no dispersion term, so can put a state that dispersion binds, as it does a large adsorbed molecule, far too high. The methods' agreement is therefore also counted without it."], "members": [{"member": "1", "note": "Its own record lists a doubt. One of its adsorbed product's ligands still sits in a hollow of the terrace.", "r²SCAN+rVV10": 5.73, "rev-vdW-DF2": 5.09, "RPBE": 3.26}, {"member": "4", "note": "Its own record lists a doubt. One of its adsorbed product's ligands still sits in a hollow of the terrace.", "r²SCAN+rVV10": 5.63, "rev-vdW-DF2": 5.04, "RPBE": 3.18}, {"member": "9", "note": "Its own record lists a doubt.", "r²SCAN+rVV10": 4.48, "rev-vdW-DF2": 3.89, "RPBE": 2.09}], "agreement": {"margin": 0.03, "all methods but RPBE": {"on_each_member's_sign": {"agree": 3, "disagree": 0}, "on_each_pair's_order": {"agree": 3, "disagree": 0}}, "all methods": {"on_each_member's_sign": {"agree": 3, "disagree": 0}, "on_each_pair's_order": {"agree": 3, "disagree": 0}}, "rev-vdW-DF2 against r²SCAN+rVV10": {"on_each_member's_sign": {"agree": 3, "disagree": 0}, "on_each_pair's_order": {"agree": 3, "disagree": 0}, "mean_difference": -0.607, "mean_absolute_difference_as_percent_of_the_mean_size": 11.5, "mean_absolute_difference_in_changes_between_members_as_percent_of_their_mean_size": 4.0}, "RPBE against r²SCAN+rVV10": {"on_each_member's_sign": {"agree": 3, "disagree": 0}, "on_each_pair's_order": {"agree": 3, "disagree": 0}, "mean_difference": -2.44, "mean_absolute_difference_as_percent_of_the_mean_size": 46.1, "mean_absolute_difference_in_changes_between_members_as_percent_of_their_mean_size": 6.4}}}, {"quantity": "the reaction energy, to the product in the gas, in eV", "methods_and_checks": ["Plane-wave PAW DFT on slabs in the DFT code, with no zero-point terms. A learned potential proposed the structures, r²SCAN+rVV10 converged them, and any other method is a single point on those. This sort of step hasn't been checked against measurements. In a related check of 14 measured bonds of H, O, Cl and I atoms to metals, r²SCAN+rVV10 overbound by a mean 12% (28% in the four with a halogen), where RPBE erred by 5%. RPBE has no dispersion term, so can put a state that dispersion binds, as it does a large adsorbed molecule, far too high. The methods' agreement is therefore also counted without it."], "members": [{"member": "1", "note": "Its own record lists a doubt. One of its adsorbed product's ligands still sits in a hollow of the terrace.", "r²SCAN+rVV10": 6.06, "rev-vdW-DF2": 5.38, "RPBE": 3.72}, {"member": "4", "note": "Its own record lists a doubt. One of its adsorbed product's ligands still sits in a hollow of the terrace.", "r²SCAN+rVV10": 6.04, "rev-vdW-DF2": 5.36, "RPBE": 3.67}, {"member": "9", "note": "Its own record lists a doubt.", "r²SCAN+rVV10": 4.67, "rev-vdW-DF2": 4.04, "RPBE": 1.98}], "agreement": {"margin": 0.03, "all methods but RPBE": {"on_each_member's_sign": {"agree": 3, "disagree": 0}, "on_each_pair's_order": {"agree": 2, "disagree": 0, "too_close_to_tell": 1}}, "all methods": {"on_each_member's_sign": {"agree": 3, "disagree": 0}, "on_each_pair's_order": {"agree": 2, "disagree": 0, "too_close_to_tell": 1}}, "rev-vdW-DF2 against r²SCAN+rVV10": {"on_each_member's_sign": {"agree": 3, "disagree": 0}, "on_each_pair's_order": {"agree": 2, "disagree": 0, "too_close_to_tell": 1}, "mean_difference": -0.663, "mean_absolute_difference_as_percent_of_the_mean_size": 11.9, "mean_absolute_difference_in_changes_between_members_as_percent_of_their_mean_size": 3.6}, "RPBE against r²SCAN+rVV10": {"on_each_member's_sign": {"agree": 3, "disagree": 0}, "on_each_pair's_order": {"agree": 2, "disagree": 0, "too_close_to_tell": 1}, "mean_difference": -2.47, "mean_absolute_difference_as_percent_of_the_mean_size": 44.1, "mean_absolute_difference_in_changes_between_members_as_percent_of_their_mean_size": 25.2}}}]}